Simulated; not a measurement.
{"formula": "C17H13FO4S", "space_group": "P-1", "property": "electric field gradients and quadrupole couplings", "method": {"name": "r²SCAN+rVV10", "program": "dft", "known_error": "In our tests on 74 crystals, 83 quadrupole couplings of various elements lay typically 10% from the measured ones, and within 25% four times in five, though small ones can be far off."}, "notes": ["The gradients are for atoms at rest. Vzz is the tensor's principal value of largest size. A coupling is the size of eQVzz/h, for the isotope's tabulated quadrupole moment Q (Stone, IAEA, INDC(NDS)-0833, 2021). A site's number counts its element's sites in the structure's order.", "Our tests had no ²H. Where water or a CH₃, NH₃ or NH₄ group turns, a measured coupling is an average, and can be far smaller.", "The remaining notes are on the crystal's structure and ground state.", "In a crystal of molecules, the gap in r²SCAN+rVV10 was typically 35 to 45% narrower than by G₀W₀ in our tests."], "caution": "Some of these results are doubtful; see the notes after them.", "values": {"sites": {"C1": {"Vzz_1e21_V_per_m2": 1.1, "asymmetry": 0.25}, "C2": {"Vzz_1e21_V_per_m2": 1.03, "asymmetry": 0.3}, "C3": {"Vzz_1e21_V_per_m2": 2.31, "asymmetry": 0.2}, "C4": {"Vzz_1e21_V_per_m2": -3.17, "asymmetry": 0.63}, "C5": {"Vzz_1e21_V_per_m2": 2.96, "asymmetry": 0.15}, "C6": {"Vzz_1e21_V_per_m2": -4.74, "asymmetry": 0.99}, "C7": {"Vzz_1e21_V_per_m2": -3.11, "asymmetry": 0.89}, "C8": {"Vzz_1e21_V_per_m2": 2.14, "asymmetry": 0.3}, "C9": {"Vzz_1e21_V_per_m2": -4.49, "asymmetry": 0.86}, "C10": {"Vzz_1e21_V_per_m2": 1.84, "asymmetry": 0.79}, "C11": {"Vzz_1e21_V_per_m2": -3.03, "asymmetry": 0.94}, "C12": {"Vzz_1e21_V_per_m2": -3.18, "asymmetry": 0.77}, "C13": {"Vzz_1e21_V_per_m2": 1.34, "asymmetry": 0.74}, "C14": {"Vzz_1e21_V_per_m2": 2.29, "asymmetry": 0.19}, "C15": {"Vzz_1e21_V_per_m2": 2.71, "asymmetry": 0.1}, "C16": {"Vzz_1e21_V_per_m2": 1.66, "asymmetry": 0.61}, "C17": {"Vzz_1e21_V_per_m2": 1.01, "asymmetry": 0.6}, "H1": {"Vzz_1e21_V_per_m2": 2.68, "asymmetry": 0.04, "isotope": "2H", "quadrupole_coupling_size_MHz": 0.185, "highest_NQR_line_MHz": 0.141}, "H2": {"Vzz_1e21_V_per_m2": 2.75, "asymmetry": 0.03, "isotope": "2H", "quadrupole_coupling_size_MHz": 0.19, "highest_NQR_line_MHz": 0.144}, "H3": {"Vzz_1e21_V_per_m2": 2.96, "asymmetry": 0.08, "isotope": "2H", "quadrupole_coupling_size_MHz": 0.204, "highest_NQR_line_MHz": 0.157}, "H4": {"Vzz_1e21_V_per_m2": 2.67, "asymmetry": 0.04, "isotope": "2H", "quadrupole_coupling_size_MHz": 0.185, "highest_NQR_line_MHz": 0.141}, "H5": {"Vzz_1e21_V_per_m2": 2.77, "asymmetry": 0.02, "isotope": "2H", "quadrupole_coupling_size_MHz": 0.192, "highest_NQR_line_MHz": 0.145}, "H6": {"Vzz_1e21_V_per_m2": 2.92, "asymmetry": 0.06, "isotope": "2H", "quadrupole_coupling_size_MHz": 0.202, "highest_NQR_line_MHz": 0.154}, "H7": {"Vzz_1e21_V_per_m2": 2.86, "asymmetry": 0.07, "isotope": "2H", "quadrupole_coupling_size_MHz": 0.198, "highest_NQR_line_MHz": 0.152}, "H8": {"Vzz_1e21_V_per_m2": 2.73, "asymmetry": 0.03, "isotope": "2H", "quadrupole_coupling_size_MHz": 0.189, "highest_NQR_line_MHz": 0.143}, "H9": {"Vzz_1e21_V_per_m2": 2.71, "asymmetry": 0.03, "isotope": "2H", "quadrupole_coupling_size_MHz": 0.187, "highest_NQR_line_MHz": 0.142}, "H10": {"Vzz_1e21_V_per_m2": 2.61, "asymmetry": 0.04, "isotope": "2H", "quadrupole_coupling_size_MHz": 0.18, "highest_NQR_line_MHz": 0.137}, "H11": {"Vzz_1e21_V_per_m2": 2.82, "asymmetry": 0.07, "isotope": "2H", "quadrupole_coupling_size_MHz": 0.195, "highest_NQR_line_MHz": 0.15}, "H12": {"Vzz_1e21_V_per_m2": 2.86, "asymmetry": 0.09, "isotope": "2H", "quadrupole_coupling_size_MHz": 0.197, "highest_NQR_line_MHz": 0.152}, "H13": {"Vzz_1e21_V_per_m2": 2.88, "asymmetry": 0.06, "isotope": "2H", "quadrupole_coupling_size_MHz": 0.199, "highest_NQR_line_MHz": 0.152}, "O1": {"Vzz_1e21_V_per_m2": 16.8, "asymmetry": 0.93, "Vzz_axis": "at 38° to its shortest bond (to C)", "isotope": "17O", "quadrupole_coupling_size_MHz": 10.4, "highest_NQR_line_MHz": 2.78}, "O2": {"Vzz_1e21_V_per_m2": 14.7, "asymmetry": 0.35, "Vzz_axis": "at 37° to its shortest bond (to C)", "isotope": "17O", "quadrupole_coupling_size_MHz": 9.09, "highest_NQR_line_MHz": 2.67}, "O3": {"Vzz_1e21_V_per_m2": 17.1, "asymmetry": 0.94, "Vzz_axis": "at 38° to its shortest bond (to C)", "isotope": "17O", "quadrupole_coupling_size_MHz": 10.6, "highest_NQR_line_MHz": 2.83}, "O4": {"Vzz_1e21_V_per_m2": 16.6, "asymmetry": 0.27, "Vzz_axis": "towards a neighbouring S", "isotope": "17O", "quadrupole_coupling_size_MHz": 10.3, "highest_NQR_line_MHz": 3.03}, "S": {"Vzz_1e21_V_per_m2": -19.1, "asymmetry": 0.25, "isotope": "33S", "quadrupole_coupling_size_MHz": 32.0, "highest_NQR_line_MHz": 16.2}, "F": {"Vzz_1e21_V_per_m2": 27.0, "asymmetry": 0.17}}}, "structure": {"cell": {"a": 6.966, "b": 9.469, "c": 10.525, "alpha": 92.81, "beta": 96.46, "gamma": 104.61}, "sites": [["C", "2i", 0.0964, 0.3706, 0.3945], ["C", "2i", 0.1689, 0.748, 0.312], ["C", "2i", 0.1946, 0.0958, 0.8586], ["C", "2i", 0.2008, 0.7392, 0.1856], ["C", "2i", 0.2099, 0.0411, 0.7367], ["C", "2i", 0.2349, 0.6609, 0.9876], ["C", "2i", 0.229, 0.8902, 0.3692], ["C", "2i", 0.2437, 0.3592, 0.3013], ["C", "2i", 0.2529, 0.2456, 0.8875], ["C", "2i", 0.2797, 0.1358, 0.6436], ["C", "2i", 0.2894, 0.0765, 0.5158], ["C", "2i", 0.2865, 0.8613, 0.122], ["C", "2i", 0.3155, 0.0144, 0.3084], ["C", "2i", 0.3262, 0.3428, 0.7999], ["C", "2i", 0.3377, 0.2868, 0.6777], ["C", "2i", 0.3475, 0.0015, 0.179], ["C", "2i", 0.3537, 0.1337, 0.4053], ["H", "2i", 0.0394, 0.6104, 0.6564], ["H", "2i", 0.0504, 0.2691, 0.4407], ["H", "2i", 0.1001, 0.6546, 0.3612], ["H", "2i", 0.122, 0.6196, 0.905], ["H", "2i", 0.1608, 0.4598, 0.4689], ["H", "2i", 0.1405, 0.0232, 0.9304], ["H", "2i", 0.1706, 0.9238, 0.714], ["H", "2i", 0.1815, 0.2736, 0.2236], ["H", "2i", 0.3004, 0.4624, 0.2591], ["H", "2i", 0.3675, 0.6199, 0.9822], ["H", "2i", 0.3676, 0.46, 0.8239], ["H", "2i", 0.392, 0.3624, 0.6079], ["H", "2i", 0.4199, 0.094, 0.1299], ["O", "2i", 0.1512, 0.6167, 0.1027], ["O", "2i", 0.2121, 0.9278, 0.4933], ["O", "2i", 0.2924, 0.8172, -0.0031], ["O", "2i", 0.3982, 0.6853, 0.7215], ["S", "2i", 0.4678, 0.3173, 0.3799], ["F", "2i", 0.2364, 0.3, 1.006]], "relaxed_in": "r²SCAN+rVV10", "starting_structure": "a measured one from the Crystallography Open Database"}, "ground_state": {"method": "r²SCAN+rVV10", "program": "dft", "energy_above_hull_meV_per_atom": 278, "magnetic_order": "none"}, "notes_on_the_results": {"notes": ["By Löwdin's projections, O1's p orbital along the axis of Vzz holds 1.26 electrons, and the two across it 1.72 each on average; O3's p orbital along the axis of Vzz holds 1.25 electrons, and the two across it 1.72 each on average; O4's p orbital along the axis of Vzz holds 1.37 electrons, and the two across it 1.80 each on average. These counts move charge from anions to cations, so they compare only between sites with like neighbours, and to about 0.03 electron. In our tests such counts followed large changes of a gradient, but not always those of about 10%.", "Where the asymmetry is near 1, Vzz's sign and axis say little.", "The remaining notes are on the crystal's structure and ground state.", "Its volume ends 5% smaller than in the measured structure from which it began. The calculation leaves out thermal and zero-point expansion."]}, "run_times": {"this_property": ["r²SCAN+rVV10 single point with electric field gradients (72 atoms, 72 k-points): 66 s on 16 vCPUs (Intel Xeon).", "r²SCAN+rVV10 single point (72 atoms, 72 k-points): 69 s on 16 vCPUs (Intel Xeon).", "Together these used 36 vCPU-minutes."]}}